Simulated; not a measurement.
{"material": "amorphous SiO₂/largely crystalline HfO₂ with an oxide layer of 50% B and 50% Pa, at 3.6×10¹⁴ cations/cm²", "family": "thinner and thicker dipole layers between amorphous silica and largely crystalline hafnia", "design": {"dopant": "Pa", "codopant": "B", "share": 50, "cations": 4}, "added_cations_1e14_per_cm2": {"B": 1.81, "Pa": 1.81}, "method": "Learned potentials made this structure. NEP89 quenched the two films, and PET-MAD relaxed them, and then, with every mass set to 25 u, melted the middle of the stack at 5000 K, held it at 3200 K for 4.5 ps, cooled it to 1400 K in 9 ps and then to 100 K, and relaxed it. r²SCAN at 500 eV (PAW, Γ point, dipole correction) then relaxed it for up to 12 steps, towards 0.12 eV/Å. Atoms tagged 0 stayed where the potentials put them, and those tagged 2 moved as one body. The undoped stacks' and crystalline oxides' values were calculated beforehand in the DFT code, with the same PAW files. A threshold shift is the vacuum step of a blank, which is the same stack with a layer of HfO₂, less this stack's. The blank's layer has as many cations as this one. What HSE06 adds to the blank is taken from a blank with eight. No cell was tested for whether bonds still join the silica to the hafnia.", "check_against_measurements": "At this dose the method failed its check. With La, Al and Y, mean shifts from the blank were 0.165 V off, where predicting no shift gives 0.166, though the three came out in the measured order. From the stack with no layer, which wasn't the check's zero, they were 0.05 V off. The measured values were interpolated or scaled from other doses, and the other elements and quantities are unchecked at this one. No measured shift was compared for B. No measured shift was compared for Pa.", "limits": "There is no silicon channel, gate metal or fixed charge, and the layer was put at the interface by hand. The potentials have no explicit long-range electrostatics. PET-MAD's energies favour large dipoles more than r²SCAN's do, so it probably exaggerates differences between layers. The slab's free faces can set its gap. The melt's height is fixed by an assumed volume for each oxide, which the added thickness mostly repeats.", "note": "This is one small glass. Its step scatters from glass to glass by 0.6 to 1.2 V, depending on the layer, so only the mean of many is a prediction. A state's shares are as the DFT code divides it among the atoms, and another division would give other shares.", "zero_of_the_shifts": "The blank only adds HfO₂ to HfO₂, which should shift nothing, yet its vacuum step lies 0.21 ± 0.05 V from that of the stack with no layer, for an unknown cause. So the zero of these shifts is unsure by about that much, and those from the blank were mostly more negative than the measured ones.", "threshold_shift_of_all_cells_V": {"mean": -0.231, "standard_error": 0.065, "cells": 126, "mean_from_the_stack_with_no_layer": -0.014}, "r2SCAN": {"vacuum_step_hafnia_less_silica_eV": -0.994, "slab_gap_eV": 3.233, "highest_filled_state_shares": {"Si": 0.0, "O": 0.95, "Hf": 0.05, "Pa": 0.0, "B": 0.0}, "lowest_empty_state_shares": {"Si": 0.0, "O": 0.1, "Hf": 0.02, "Pa": 0.88, "B": 0.0}, "threshold_shift_V": -0.979, "largest_force_left_eV_per_angstrom": 1.814, "dopants": {"B": {"effective_coordination_number": 2.98, "oxygen_bond_angstrom": 1.366, "share_of_its_oxygens_on_Si": 0.83, "share_of_its_oxygens_on_Hf": 0.17}, "Pa": {"effective_coordination_number": 4.73, "oxygen_bond_angstrom": 2.147, "share_of_its_oxygens_on_Si": 0.2, "share_of_its_oxygens_on_Hf": 0.9}}, "Si_O_Si_bridges": 42, "oxygens_on_one_Si": 12, "O_O_bonds": 0}, "structure_from_the_learned_potentials": {"cell_angstrom": [10.5, 10.5, 28.0], "elements": "Si O O O O O Si Si Si O O Si O O O O Si O Si O O Si Si O O O Si O O Si O O Si Si O Si O Si O O Si Si Si O O O O O Si O O O O O O O O O Si O O O Si O Si O Si O O O Si O Hf Hf Hf O O O O O O O O O O O O Hf Hf Hf O O Hf Hf Hf O Hf Hf O Hf Hf O O O O O Hf O O O Hf Hf O Hf O O O Hf O Hf O O O O O O O O Hf O O O O O O Hf Hf Hf O Hf O O O O O O Pa O B O O B O Pa O O", "tags": "111000101110100101011000000101000111100011001001010100101011011010010101222211222112211111121122212121211122111121112212211112222212212122211122111111111111", "positions_angstrom": [[9.678, 4.565, 11.272], [9.167, 5.113, 9.841], [1.822, 9.646, 10.765], [1.648, 9.165, 5.662], [3.771, 7.743, 5.284], [7.476, 1.032, 5.925], [4.452, 3.684, 12.518], [8.667, 5.42, 8.338], [0.465, 3.94, 15.406], [4.706, 2.612, 11.332], [8.015, 9.369, 13.917], [5.131, 8.196, 6.071], [10.393, 9.1, 12.533], [7.151, 5.95, 8.218], [3.136, 3.356, 7.227], [6.484, 6.398, 10.884], [9.757, 3.975, 6.316], [8.388, 4.949, 12.225], [4.71, 3.02, 7.199], [4.34, 10.184, 9.923], [2.011, 4.266, 9.465], [0.182, 9.459, 6.278], [2.316, 7.725, 5.98], [6.136, 0.165, 7.947], [9.752, 8.157, 5.94], [8.655, 4.036, 7.504], [6.038, 0.501, 6.387], [10.213, 0.283, 10.171], [9.465, 2.635, 5.51], [1.98, 4.31, 11.106], [4.958, 1.707, 6.261], [1.26, 6.576, 5.561], [10.224, 6.617, 6.126], [3.357, 9.164, 10.73], [4.324, 2.945, 13.914], [5.815, 2.553, 10.165], [5.743, 4.626, 18.16], [5.891, 5.716, 7.229], [1.317, 1.88, 8.529], [0.708, 3.971, 7.033], [5.919, 10.292, 9.502], [6.91, 4.976, 11.5], [0.189, 0.71, 8.688], [9.818, 6.382, 7.697], [7.977, 7.762, 16.71], [0.458, 9.828, 7.854], [9.933, 0.17, 5.562], [6.525, 1.106, 10.252], [9.016, 1.282, 6.278], [9.359, 0.153, 15.78], [6.062, 6.858, 6.055], [6.676, 8.95, 10.044], [9.345, 1.273, 7.899], [4.539, 5.926, 8.121], [3.538, 7.725, 9.95], [2.402, 7.455, 7.59], [8.354, 7.824, 11.858], [9.585, 5.311, 5.387], [0.478, 10.194, 11.495], [6.836, 3.796, 10.395], [4.741, 8.423, 7.642], [7.38, 10.252, 17.726], [9.085, 8.37, 13.214], [5.104, 2.772, 8.744], [6.845, 7.93, 11.306], [5.697, 9.625, 5.564], [1.774, 3.389, 8.098], [0.664, 5.195, 11.545], [5.662, 4.224, 6.629], [3.34, 4.733, 11.891], [3.788, 7.325, 8.397], [6.295, 1.446, 15.35], [4.394, 4.569, 22.276], [7.894, 9.822, 22.294], [6.144, 1.905, 21.18], [7.894, 0.79, 20.902], [2.61, 7.633, 18.887], [9.492, 7.301, 14.355], [6.146, 8.527, 22.664], [4.395, 3.316, 20.691], [7.898, 8.571, 20.709], [4.537, 10.411, 16.777], [2.569, 0.451, 14.696], [6.142, 5.717, 22.709], [6.141, 0.471, 22.716], [3.877, 2.714, 16.667], [2.71, 1.923, 19.106], [0.824, 0.629, 15.468], [3.766, 8.675, 17.32], [2.199, 5.645, 16.989], [9.505, 4.588, 15.019], [4.394, 0.789, 20.894], [9.305, 6.351, 16.119], [4.199, 1.375, 15.261], [4.394, 9.824, 22.291], [0.894, 0.79, 20.895], [0.894, 4.571, 22.282], [7.598, 3.686, 18.561], [4.397, 8.569, 20.708], [6.17, 6.36, 17.12], [7.893, 4.569, 22.28], [1.882, 9.26, 16.929], [2.644, 0.473, 22.712], [8.129, 2.257, 13.54], [6.326, 7.411, 18.895], [3.954, 6.536, 16.856], [2.646, 7.159, 21.189], [9.641, 3.277, 22.655], [9.553, 2.386, 19.067], [1.732, 4.933, 15.169], [1.054, 2.914, 18.592], [0.781, 8.403, 18.508], [9.647, 8.53, 22.665], [8.024, 8.547, 18.643], [0.435, 4.098, 17.067], [3.712, 9.15, 12.302], [7.895, 6.045, 20.896], [9.644, 1.908, 21.184], [8.173, 5.392, 17.648], [9.646, 7.16, 21.19], [2.646, 5.718, 22.709], [0.562, 6.877, 17.006], [8.062, 2.672, 16.909], [9.618, 7.333, 19.098], [9.787, 9.823, 18.6], [2.646, 3.278, 22.647], [0.89, 3.317, 20.698], [9.645, 0.473, 22.716], [2.644, 1.906, 21.178], [7.894, 3.318, 20.694], [0.671, 1.366, 17.3], [9.644, 5.718, 22.71], [0.896, 6.042, 20.895], [5.541, 8.173, 16.212], [0.895, 8.568, 20.708], [9.068, 0.944, 17.574], [0.894, 9.824, 22.29], [6.145, 7.16, 21.188], [6.143, 3.275, 22.649], [4.347, 3.119, 18.512], [2.584, 4.42, 18.496], [6.137, 2.243, 19.044], [4.396, 6.042, 20.891], [2.644, 8.53, 22.662], [0.488, 1.015, 12.449], [5.883, 4.542, 12.705], [6.779, 9.857, 15.548], [9.891, 2.955, 11.473], [0.513, 2.269, 11.886], [1.745, 2.795, 11.657], [0.575, 2.476, 14.818], [4.907, 9.214, 12.956], [6.803, 5.29, 15.435], [7.363, 3.454, 14.67], [5.114, 10.06, 13.988], [5.896, 8.363, 12.529]]}, "structure_after_r2SCAN": {"cell_angstrom": [10.5, 10.5, 28.0], "elements": "Si O O O O O Si Si Si O O Si O O O O Si O Si O O Si Si O O O Si O O Si O O Si Si O Si O Si O O Si Si Si O O O O O Si O O O O O O O O O Si O O O Si O Si O Si O O O Si O Hf Hf Hf O O O O O O O O O O O O Hf Hf Hf O O Hf Hf Hf O Hf Hf O Hf Hf O O O O O Hf O O O Hf Hf O Hf O O O Hf O Hf O O O O O O O O Hf O O O O O O Hf Hf Hf O Hf O O O O O O Pa O B O O B O Pa O O", "tags": "111000101110100101011000000101000111100011001001010100101011011010010101222211222112211111121122212121211122111121112212211112222212212122211122111111111111", "positions_angstrom": [[9.692, 4.665, 11.26], [9.157, 5.184, 9.847], [1.973, 9.88, 10.712], [1.648, 9.165, 5.662], [3.771, 7.743, 5.284], [7.476, 1.032, 5.925], [4.429, 3.847, 12.412], [8.667, 5.42, 8.338], [0.936, 4.712, 15.196], [4.721, 2.71, 11.29], [8.197, 9.787, 13.674], [5.131, 8.196, 6.071], [10.565, 9.239, 12.449], [7.151, 5.95, 8.218], [3.136, 3.356, 7.227], [6.609, 6.533, 10.887], [9.757, 3.975, 6.316], [8.393, 4.965, 12.231], [4.71, 3.02, 7.199], [4.475, 10.2, 9.96], [1.96, 4.393, 9.373], [0.182, 9.459, 6.278], [2.316, 7.725, 5.98], [6.136, 0.165, 7.947], [9.752, 8.157, 5.94], [8.655, 4.036, 7.504], [6.038, 0.501, 6.387], [10.246, 0.353, 10.19], [9.465, 2.635, 5.51], [1.986, 4.458, 11.003], [4.958, 1.707, 6.261], [1.26, 6.576, 5.561], [10.224, 6.617, 6.126], [3.448, 9.214, 10.729], [4.139, 3.145, 13.772], [5.847, 2.622, 10.153], [6.01, 5.026, 17.989], [5.891, 5.716, 7.229], [1.317, 1.88, 8.529], [0.708, 3.971, 7.033], [6.03, 10.354, 9.518], [6.913, 5.072, 11.466], [0.189, 0.71, 8.688], [9.818, 6.382, 7.697], [8.244, 8.115, 16.594], [0.458, 9.828, 7.854], [9.933, 0.17, 5.562], [6.604, 1.196, 10.247], [9.016, 1.282, 6.278], [9.693, 0.379, 15.635], [6.062, 6.858, 6.055], [6.839, 9.04, 10.035], [9.345, 1.273, 7.899], [4.539, 5.926, 8.121], [3.53, 7.774, 9.939], [2.402, 7.455, 7.59], [8.488, 7.934, 11.884], [9.585, 5.311, 5.387], [0.623, 10.338, 11.46], [6.853, 3.891, 10.353], [4.741, 8.423, 7.642], [7.671, 10.68, 17.484], [9.225, 8.636, 13.174], [5.104, 2.772, 8.744], [6.985, 8.056, 11.328], [5.697, 9.625, 5.564], [1.774, 3.389, 8.098], [0.67, 5.298, 11.516], [5.662, 4.224, 6.629], [3.361, 4.9, 11.72], [3.788, 7.325, 8.397], [6.519, 1.868, 14.819], [4.602, 5.012, 22.051], [8.102, 10.265, 22.069], [6.352, 2.348, 20.954], [8.102, 1.233, 20.676], [2.71, 7.617, 18.804], [9.659, 7.669, 14.349], [6.353, 8.97, 22.438], [4.603, 3.759, 20.466], [8.105, 9.014, 20.483], [5.109, 10.767, 16.577], [2.463, 0.896, 14.682], [6.35, 6.16, 22.483], [6.348, 0.914, 22.49], [4.183, 2.951, 16.49], [2.875, 2.355, 18.871], [0.684, 1.504, 14.828], [4.538, 9.072, 17.563], [2.534, 6.355, 17.076], [9.851, 5.142, 14.895], [4.602, 1.232, 20.669], [9.704, 6.79, 16.16], [4.288, 1.61, 15.067], [4.601, 10.267, 22.066], [1.101, 1.233, 20.669], [1.102, 5.014, 22.056], [7.82, 4.037, 18.392], [4.604, 9.012, 20.482], [6.513, 6.707, 16.882], [8.1, 5.012, 22.054], [2.719, 9.795, 17.388], [2.852, 0.916, 22.487], [9.214, 2.6, 14.033], [6.425, 8.039, 18.622], [4.38, 7.029, 16.875], [2.853, 7.602, 20.963], [9.848, 3.72, 22.429], [9.784, 2.839, 18.834], [2.125, 5.799, 15.131], [1.285, 3.413, 18.297], [1.16, 8.988, 18.374], [9.855, 8.973, 22.439], [8.318, 9.016, 18.436], [0.761, 4.83, 16.89], [3.782, 9.15, 12.3], [8.102, 6.488, 20.671], [9.851, 2.351, 20.958], [8.433, 5.75, 17.484], [9.853, 7.604, 20.964], [2.854, 6.161, 22.484], [0.903, 7.647, 16.809], [8.235, 3.006, 16.732], [9.879, 7.796, 18.867], [10.064, 10.322, 18.488], [2.853, 3.721, 22.421], [1.097, 3.76, 20.472], [9.853, 0.916, 22.49], [2.852, 2.35, 20.952], [8.101, 3.761, 20.469], [0.77, 2.1, 16.831], [9.852, 6.161, 22.484], [1.103, 6.485, 20.67], [5.913, 8.56, 15.985], [1.102, 9.011, 20.482], [9.406, 1.331, 17.337], [1.102, 10.267, 22.065], [6.352, 7.603, 20.962], [6.351, 3.718, 22.423], [4.575, 3.525, 18.295], [2.908, 4.818, 18.278], [6.362, 2.634, 18.849], [4.603, 6.486, 20.665], [2.852, 8.973, 22.436], [0.575, 1.201, 12.422], [5.842, 4.688, 12.616], [6.991, 10.292, 15.338], [9.912, 3.045, 11.364], [0.57, 2.425, 11.749], [1.786, 2.909, 11.469], [1.183, 3.374, 14.421], [4.982, 9.359, 12.928], [6.994, 5.532, 15.24], [7.812, 3.803, 14.59], [5.151, 10.298, 13.882], [6.02, 8.554, 12.507]]}, "run_times": ["melt and quench of 2 cells with the learned potential PET-MAD, 64 runs (156 atoms): 2,902 to 4,770 s each on 4 vCPUs (AMD EPYC).", "r²SCAN relaxation, 127 runs (156 atoms): 248 to 3,036 s each on 16 vCPUs (AMD EPYC, Intel Xeon).", "HSE06 single point, 4 runs (156 atoms): 382 to 562 s each on 16 vCPUs (AMD EPYC)."]}